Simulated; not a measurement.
{"fragment": "CpH", "formula": "C5H6", "covered_by": "Si*, 16 in the cell, or 15.3 a nm²", "abbreviations": {"CpH": "cyclopentadiene, C5H6"}, "face": "δ-Ni₂Si(100)", "about": "Part of a network of reactions for the thermal atomic layer deposition of Ni2Si on itself. The slab was cut from the crystal at rev-vdW-DF2's lattice (a = 5.016, b = 3.715, c = 7.040 Å), and is 6.9 Å thick, with its lowest 44% of atoms held and Ni outermost. In rev-vdW-DF2 it had the lowest surface energy, by only 1 to 3%, of 57 endings of 9 low-index faces that aren't polar, each in its smallest cell, at chemical potentials midway between those of the film's equilibria with its two neighbouring solids. In rev-vdW-DF2's tests of this slab with Cl, CO and an adatom, a finer k-mesh than the energies' moved an energy of adsorption by up to 0.007 eV (0.5%), a wider cell (where the site was the same) by 0.009 eV (0.7%), and more held layers by 0.07 eV (5.0%), where the percentages are of those energies' mean size. The film is taken to be this form of the crystal, though it may grow in another, or be amorphous.", "method": "Plane-wave PAW DFT in our DFT code. rev-vdW-DF2 made the structures and vibrations, from starts that learned potentials proposed, and r²SCAN+rVV10, optB88-vdW and RPBE are single points on those structures. optB88-vdW is close kin to rev-vdW-DF2, so their agreement shows little. RPBE has no dispersion, so it binds large fragments too weakly, to the slab and to each other. A star marks what is adsorbed. Energies are electronic, with no zero-point energy unless they say so. PET-MAD ran with D3 dispersion. The slab is Ni48Si24, with its lowest 32 atoms held, in a cell of 1.05 nm² by 25 Å, with a dipole correction. Its k-mesh is 2×2 shifted for structures and 3×3 for energies, which are extrapolated from a Gaussian smearing of 0.2 eV. Each energy had a search for lower electronic states. rev-vdW-DF2's also tested for a magnet, and the other methods have spin only where it found one. In a bond or a structure the slab's atoms are marked (s) and the layer's (l), and z is from the slab's highest atom under the layer alone. Atoms count as bonded within 1.22 times the sum of their covalent radii plus 0.1 Å, and hollows of different stacking aren't told apart. Wavenumbers are with the slab held still, so by the reduced mass the stretch of a bond to one of its atoms is too low, by up to about half where that atom is much the lighter. The layer is held still too, so the stretch of a heavy atom's bond to one of its light atoms can be several times too low. The layer serves as the surface. Its atoms stay near their places in the lowest arrangement found in which all touch the slab, and none of the slab's moves by over about 1.8 Å. Each energy is taken against that layer alone. Whatever the equation names is added to the whole layer. Whether such a layer would form, or last at a process's temperature, isn't tested here.", "the_layer_alone_in_rev-vdW-DF2": {"copies_by_their_bonds": {"Si to 3 Ni and 2 Si": 5, "Si to 1 Ni": 4, "Si to 2 Ni": 3, "Si to 2 Ni and 1 Si": 2, "Si to 3 Ni and 3 Si": 1, "Si to 3 Ni": 1}, "contacts_of_bonding_length_between_copies": {"Si–Si": 23}}, "known_errors": ["Against 9 binding energies of H, O and small molecules on Ru, Rh and Ir, derived from measurements, the mean absolute error was 0.33 eV (29% of the mean size) in rev-vdW-DF2, 0.49 (43%) in r²SCAN+rVV10, 0.33 (29%) in optB88-vdW and 0.29 (25%) in RPBE. In rev-vdW-DF2, all of them were too strong. RPBE's error is mostly that of NH₃ and two alkanes, which it binds too weakly or not at all. In rev-vdW-DF2, 7 differences between them of over 0.2 eV (0.61 on average) were 25% off, and 100% had the right sign. So rev-vdW-DF2 missed our pass mark (0.2 eV and 25%, with differences under 50% off and 85% right in sign). Trends between faces are barely tested. No measured case had a halogen, a precursor or a large ligand, or was on Mo or a compound.", "That check is of clean faces. Among spectators only two values were checked, water's binding among O on Ru and CO's barrier to burning among O on Rh (with 0.44 of a layer, against the measured 0.5), and the mean absolute error was 0.18 eV (20% of the mean size) in rev-vdW-DF2, 0.33 (37%) in r²SCAN+rVV10, 0.18 (21%) in optB88-vdW and 0.27 (30%) in RPBE. These are too few for a pass.", "A lower arrangement may exist. A fragment that is no step's reactant has seldom had such a start.", "Of 161 random states and tops on covered faces, a search twice as long from another seed found one lower by over 0.1 eV for 29 (18%), by 1.12 eV at most, and only a higher one for 25. It found one for 1 of the 2 that had none.", "In 14 random cases with no spin in the narrower cells, VASP's r²SCAN+rVV10 gave the saddles' heights over their two ends within 0.008 eV of this program's on average (1.0% of their mean size), and 0.04 eV at worst."], "search": "The learned potential PET-MAD relaxed 112 starts, and then 96 changes to the lowest. Another learned potential relaxed the lowest again, with more starts. DFT relaxed 3 of the proposed structures.", "reaction": "CpH(g) → CpH*", "its_energy_eV": {"covered": {"rev-vdW-DF2": -1.35, "r²SCAN+rVV10": -1.55, "optB88-vdW": -1.35, "RPBE": -0.34, "range": "1.21 eV, 105% of their mean size (0.20 eV without RPBE)", "signs": "agree"}, "clean": {"rev-vdW-DF2": -2.15, "r²SCAN+rVV10": -2.41, "optB88-vdW": -2.06, "RPBE": -0.99}}, "rise_from_the_clean_face_eV": {"rev-vdW-DF2": 0.8, "r²SCAN+rVV10": 0.86, "optB88-vdW": 0.71, "RPBE": 0.65, "range": "0.21 eV, 28% of their mean size (0.15 eV without RPBE)", "signs": "agree"}, "in_rev-vdW-DF2": {"bonded": "C to 1 Si (×2)", "bonded_on_the_clean_face": "C to 1 Ni (×4)", "bonds_to_the_slab_Å": {"C5–Si(l)": [1.98], "C10–Si(l)": [1.99]}, "own_bonds_Å": {"C1–C3": 1.35, "C3–C5": 1.5, "C5–C7": 1.53, "C1–C10": 1.49, "C7–C10": 1.54}, "bader_charge_e": -1.01, "bader_charges_e": {"C1": -0.05, "C3": -0.06, "C5": -0.55, "C7": 0.04, "C10": -0.52}, "work_function_eV": {"the_layer_alone": 4.84, "with_it": 4.36}, "structure_Å": "C1 0.00 0.00 4.67; H2 -0.97 0.09 5.17; C3 0.83 1.02 4.35; H4 0.64 2.08 4.53; C5 1.98 0.50 3.55; H6 2.92 1.08 3.59; C7 2.05 -0.95 4.04; H8 2.61 -1.62 3.37; H9 2.52 -1.00 5.04; C10 0.55 -1.29 4.16; H11 0.31 -2.19 4.74; Si(l) 1.24 0.42 1.71; Si(l) -0.05 -1.65 2.29"}, "run_times": ["a search for a fragment's layers with the learned potential PET-MAD (97 atoms): 3,870 s on 16 vCPUs (AMD EPYC).", "anneals by molecular dynamics, and relaxations with a learned potential, and not DFT (88 atoms): 92 s on one shared H100.", "relaxations with a learned potential, and not DFT, 2 runs (88 to 99 atoms): 1 to 22 s each on one shared H100.", "rev-vdW-DF2 relaxation of a slab in our DFT code, 8 runs (88 to 99 atoms): 44 to 1,122 s each on 16 vCPUs (AMD EPYC, Intel Xeon).", "rev-vdW-DF2 single point on a slab in our DFT code, with a search for lower electronic states, 4 runs (88 to 99 atoms): 24 to 1,283 s each on 16 vCPUs (AMD EPYC, Intel Xeon).", "a search for a fragment's poses with the learned potential PET-MAD (99 atoms): 754 s on 16 vCPUs (Intel Xeon).", "r²SCAN+rVV10 single point on a slab in our DFT code, with a search for lower electronic states, 2 runs (88 to 99 atoms): 164 to 180 s each on 16 vCPUs (AMD EPYC).", "optB88-vdW single point on a slab in our DFT code, with a search for lower electronic states, 2 runs (88 to 99 atoms): 46 to 70 s each on 16 vCPUs (AMD EPYC).", "RPBE single point on a slab in our DFT code, with a search for lower electronic states, 2 runs (88 to 99 atoms): 42 to 74 s each on 16 vCPUs (AMD EPYC, Intel Xeon).", "rev-vdW-DF2 force constants of an adsorbate by finite differences in our DFT code, 2 runs (99 atoms): 469 to 2,742 s each on 16 vCPUs (AMD EPYC, Intel Xeon)."]}